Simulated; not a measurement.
{"formula": "CaPuF6", "space_group": "Fm-3m", "property": "refractive index and optical absorption", "method": {"name": "r²SCAN by independent particles, moved to HSE06's gap, without excitons, local fields, phonons or spin–orbit coupling", "program": "dft", "known_error": "We have no test on magnets, and in our tests on 54 other crystals with direct gaps over 1.2 eV, it missed the refractive index measured below the gap by 3% on average."}, "notes": ["Spin–orbit coupling, which is left out, splits a partly filled f shell, and may change the gap and this spectrum markedly.", "The onsets share the error of HSE06's gap. We have no test on such magnets, and in our tests on four magnetic dioxides of actinides HSE06 missed the measured gap by 0.3 eV on average.", "The remaining notes are on the crystal's structure and ground state.", "A partly filled 5f shell has several states in r²SCAN, and a calculation can end in one that is up to 0.1 eV per atom above the lowest, with another gap and another ranking of the magnetic orders.", "r²SCAN puts the filled 5f levels of plutonium too high and the empty ones too low, so the real gap may be much wider than r²SCAN's, as it was by 1.5 to 2 eV in our tests of three dioxides.", "r²SCAN can choose the wrong magnetic order, or give one to a crystal that really has none."], "caution": "Some of these results are doubtful; see the notes after them.", "values": {"refractive_index_at_long_wavelengths": 1.38, "electronic_permittivity": 1.91, "refractive_index_at_589_nm": 1.39, "abbe_number": 78, "onset_of_direct_absorption_at_1_per_μm_eV": 7.46, "onset_above_band_gap_eV": 3.39, "onset_of_direct_absorption_at_10_per_μm_eV": 7.52, "direct_absorption_at_589_nm_per_μm": 0, "efficiency_of_an_ideal_solar_cell_0.5_μm_thick_by_direct_absorption_percent": 0.0}, "structure": {"cell": {"a": 8.802}, "sites": [["Ca", "4a", 0, 0, 0], ["Pu", "4b", 0.5, 0.5, 0.5], ["F", "24e", 0.2558, 0, 0]], "relaxed_in": "r²SCAN", "starting_structure": "a calculated one from the Open Quantum Materials Database"}, "ground_state": {"method": "r²SCAN", "program": "dft", "energy_above_hull_meV_per_atom": 88, "magnetic_order": "ferromagnetic", "kind_of_order_is_decided_in_this_method": false}, "notes_on_the_results": {"notes": ["Every transition is moved up by 2.89 eV, which makes the least direct gap 4.07 eV, as in HSE06. That is also its band gap.", "The transition across r²SCAN's least direct gap, at L, is forbidden or nearly so: its Kane energy 2|p|²/m is under 0.01 eV. No transition at that point up to 3.0 eV higher has a mean Kane energy of 1 eV.", "Direct absorption that is under 1 per μm, but can still matter in a thick piece, begins at the least direct gap of 4.07 eV.", "The polarisations' onsets lie close together: their spread, from where one reaches 1 per μm to where all do, is 0.03 eV.", "Up to 11 eV, the mean ε₂, smoothed by 0.1 eV, has peaks of 0.35 at 7.6 eV, 2.1 at 9.6 eV and 0.85 at 10.8 eV.", "The shift exceeds the gap that it corrects, so the strength of the absorption near the edge is uncertain. Where that absorption is strong, the index is uncertain too, even at long wavelengths. In a magnet one shift for all transitions is crude, and those within an ion's own shell, which colour many such crystals, are missing. Its magnetic order, with its orbitals, has less symmetry than the given structure, and so adds to any difference between polarisations. Domains, or warmth, would average that part out. With Pu, spin–orbit coupling could lower the edge by anything from almost nothing to about 1.2 eV, and no value from this spectrum is corrected for that. If p, d or f levels of Pu form a band edge, spin–orbit coupling mixes them, which can brighten a weak or forbidden transition, though not one that parity forbids. r²SCAN misplaces the f levels of Pu, so the transitions from or to them are unreliable.", "The remaining notes are on the crystal's structure and ground state.", "The ground state's moments on plutonium are the spins alone, without the orbital moments that spin–orbit coupling brings. The real moments on plutonium, and their order, may be quite different, or they may vanish.", "The magnetic order is undecided, since the lowest states are too close to rank with confidence.", "A distortion to a lower symmetry strains the crystal by up to 1.1%, which is averaged out in the structure that is given."]}, "run_times": {"this_property": ["HSE06 single point with band energies, 2 runs (8 atoms, 50 k-points, bands at 4 k-points, spin-polarised): 58 to 65 s each on 16 vCPUs (AMD EPYC).", "PBEsol+U single point, 2 runs (8 atoms, 16 k-points, spin-polarised): 4 s each on 4 vCPUs (Intel Xeon).", "PBEsol+U search for the lowest filling of the orbitals (8 atoms, 16 k-points, spin-polarised, light settings): 14 s on 4 vCPUs (Intel Xeon).", "r²SCAN single point with independent-particle optics, 2 runs (8 atoms, 6×6×6 k-mesh, spin-polarised): 54 s (1 k-point for the optics, 30 empty bands) and 8.7 min (50 empty bands, k·p interpolation between the k-points) on 4 vCPUs (Intel Xeon).", "Together these used 73 vCPU-minutes."]}}